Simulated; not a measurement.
{"formula": "Sc2Ru6BC", "space_group": "Fm-3m", "property": "Bader charges", "method": {"name": "r²SCAN, with Bader's analysis of the density", "program": "our DFT code", "known_error": "In our tests on over 100 crystals, our DFT code's and VASP's mean charges of an element differed by 0.01 e in the median, and by about 0.3 e at most, in perchlorates, where our DFT code's match a calculation with all the electrons."}, "notes": ["A Bader charge is not an oxidation state: in a salt it's usually smaller, and in an alloy it also counts how the atoms share the space.", "Our own script averages the atoms' charges, and gives any maximum of the density on a bond between two like atoms of a non-metal or metalloid to those atoms.", "Electrons between the atoms, as in an electride, count as an atom's unless the density has a maximum there."], "values": {"mean_charges_e": {"Sc": 1.63, "Ru": -0.31, "B": -0.42, "C": -0.99}, "mean_basin_volumes_Å3": {"Sc": 9.9, "Ru": 17.0, "B": 6.8, "C": 7.2}}, "structure": {"cell": {"a": 8.157}, "sites": [["Sc", "8c", 0.25, 0.25, 0.25], ["Ru", "24e", 0.253, 0, 0], ["B", "4a", 0, 0, 0], ["C", "4b", 0.5, 0.5, 0.5]], "relaxed_in": "r²SCAN", "starting_structure": "a calculated one from the Alexandria database"}, "ground_state": {"method": "r²SCAN", "program": "our DFT code", "energy_above_hull_meV_per_atom": 80, "magnetic_order": "none"}, "run_times": {"this_property": ["Our DFT code, r²SCAN single point with Bader charges (10 atoms, 9×9×9 k-mesh): 18 s on 4 vCPUs (Intel Xeon)."]}}